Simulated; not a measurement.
{"fragment": "RhF", "formula": "RhF", "face": "Rh(111)", "about": "Part of a network of reactions for the thermal atomic layer deposition of Rh on itself. The slab was cut from the crystal at rev-vdW-DF2's lattice (a = 3.811 Å), and is 6.6 Å thick, with its lowest 50% of atoms held. In rev-vdW-DF2's tests of this slab with Cl, CO and an adatom, a finer k-mesh than the energies' moved an energy of adsorption by up to 0.01 eV (0.6%), a wider cell (where the site was the same) by 0.04 eV (2.1%), and more held layers by 0.06 eV (3.0%), where the percentages are of those energies' mean size. The clean slab has no moment in rev-vdW-DF2, but r²SCAN+rVV10 has a magnetic state that is 3 meV an atom lower, which isn't used.", "method": "Plane-wave PAW DFT. rev-vdW-DF2 made the structures and vibrations, from starts that learned potentials proposed, and r²SCAN+rVV10, optB88-vdW and RPBE are single points on those structures. optB88-vdW is close kin to rev-vdW-DF2, so their agreement shows little, and RPBE has no dispersion, so it binds large fragments too weakly. A star marks what is adsorbed. Each fragment is alone in its cell on a clean face, where a film that grows is crowded and rough. Energies are electronic, with no zero-point energy unless they say so. The slab is Rh64, with its lowest 32 atoms held, in a cell of 1.01 nm² by 22.5 Å, with a dipole correction. Its k-mesh is 2×2 shifted for structures and 3×3 shifted for energies, which are extrapolated from a Gaussian smearing of 0.2 eV. Each energy had a search for lower electronic states. rev-vdW-DF2's also tested for a magnet, and the other methods have spin only where it found one. Free molecules and solids were relaxed in rev-vdW-DF2 too, in cells and meshes of their own, and each method has one cutoff for them and the slab. Atoms count as bonded within 1.22 times the sum of their covalent radii plus 0.1 Å, and hollows of different stacking aren't told apart. Wavenumbers are with the slab held still, so by the reduced mass the stretch of a bond to one of its atoms is too low, by up to about half where that atom is much the lighter.", "search": "The learned potential PET-MAD relaxed 40 starts, which were made by docking it at random sites. It then tried 16 changes to the lowest. Another learned potential relaxed 48 more starts. DFT relaxed 4 of the proposed structures.", "known_errors": ["Against 9 binding energies of H, O and small molecules on Ru, Rh and Ir, derived from measurements, the mean absolute error was 0.33 eV (29% of the mean size) in rev-vdW-DF2, 0.49 (43%) in r²SCAN+rVV10, 0.33 (29%) in optB88-vdW and 0.29 (25%) in RPBE. In rev-vdW-DF2, all of them were too strong. RPBE's error is mostly that of NH₃ and two alkanes, which it binds too weakly or not at all. In rev-vdW-DF2, 7 differences between them of over 0.2 eV (0.61 on average) were 25% off, and 100% had the right sign. So rev-vdW-DF2 missed our pass mark (0.2 eV and 25%, with differences under 50% off and 85% right in sign). Trends between faces are barely tested. No measured case had a halogen, a precursor or a large ligand, or was on Mo or a compound.", "In all 26 whole reactions that were checked against tabulated enthalpies (of metal halides, carbonyls and RuO₄), all four methods put the way from the gaseous precursor to the film too far uphill, by a mean 1.6 to 1.9 eV a molecule (47% to 57% of the mean size). Their spread doesn't show this error, and how it's shared among the steps is unknown.", "A random 75 early fragments were searched again, about three times as hard and from another seed. In rev-vdW-DF2 that found a state over 0.1 eV lower (3% of a mean formation energy) in 6 of them, by at most 0.8 eV. The larger ones among them had had about 50 to 65 starts on PET-MAD, where later ones have 112."], "formation_energy_eV": {"reaction": "Rh(solid) + HF(g) → RhF* + 0.5 H2(g)", "rev-vdW-DF2": 1.03, "r²SCAN+rVV10": 1.02, "optB88-vdW": 0.92, "RPBE": 1.01, "range": "0.11 eV, 11% of their mean size (0.11 eV without RPBE)", "signs": "agree"}, "in_rev-vdW-DF2": {"bonded": "Rh to 3 Rh", "bonds_to_the_slab_Å": {"Rh1–Rh(s)": [2.44, 2.44, 2.44]}, "own_bonds_Å": {"Rh1–F2": 1.87}, "bader_charge_e": -0.14, "bader_charges_e": {"Rh1": 0.41, "F2": -0.54}, "work_function_eV": {"clean": 5.43, "with_it": 6.1}, "d_band_centre_of_the_bonded_atoms_when_clean_eV": -1.77, "largest_move_of_a_slab_atom_Å": 0.11, "wavenumbers_cm-1": "58 59 112 115 178 596", "poses_and_their_eV_above_it_on_the_structures_mesh": [["Rh to 3 Rh", 0.0], ["Rh to 3 Rh", 0.12]], "structure_Å": "Rh1 0.00 0.00 1.83; F2 0.00 0.00 3.70; Rh(s) -1.44 -0.81 0.04; Rh(s) 1.43 -0.83 0.04; Rh(s) -0.01 1.65 0.04"}, "run_times": ["a search for a fragment's poses with the learned potential PET-MAD (66 atoms): 134 s on 16 vCPUs (AMD EPYC).", "relaxations with a learned potential, and not DFT (66 atoms): 7 s on one shared H100.", "rev-vdW-DF2 relaxation of a slab, 5 runs (64 to 66 atoms): 27 to 167 s each on 16 vCPUs (AMD EPYC).", "rev-vdW-DF2 single point on a slab, with a search for lower electronic states, 3 runs (64 to 66 atoms): 21 to 284 s each on 16 vCPUs (AMD EPYC).", "r²SCAN+rVV10 single point on a slab, with a search for lower electronic states, 2 runs (64 to 66 atoms): 103 to 168 s each on 16 vCPUs (AMD EPYC).", "optB88-vdW single point on a slab, with a search for lower electronic states, 2 runs (64 to 66 atoms): 43 to 60 s each on 16 vCPUs (AMD EPYC).", "RPBE single point on a slab, with a search for lower electronic states, 2 runs (64 to 66 atoms): 26 to 56 s each on 16 vCPUs (AMD EPYC).", "rev-vdW-DF2 force constants of an adsorbate by finite differences in the DFT code (66 atoms): 169 s on 16 vCPUs (AMD EPYC)."]}